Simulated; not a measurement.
{"formula": "LiPbSeI", "space_group": "R3m", "property": "effective masses", "method": {"name": "r²SCAN+rVV10 without spin–orbit coupling or phonons, as the bare bands' conductivity masses, averaged over each edge's carriers at 300 K", "program": "The DFT code and BoltzTraP2 26.3.1", "known_error": "Without spin–orbit coupling, masses in compounds of Tl, Pb, Bi, Po or At can be far off, and in our tests on two lead chalcogenides were about four times the measured ones or more."}, "notes": ["A carrier's mass is the harmonic mean over directions.", "The distance to the next band is the least at one k-point, among the states within 0.1 eV of the edge.", "Spin–orbit coupling on its heavy atoms can change the masses markedly.", "Coordinates of k are in the reciprocal axes of the conventional cell.", "The remaining notes are on the crystal's structure and ground state.", "Without spin–orbit coupling, the gap in r²SCAN+rVV10 of a compound of Pb, Bi or Po can be far wider than the real one, as it is in PbTe and Bi₂Te₃.", "With spin–orbit coupling a gap in r²SCAN+rVV10 is usually too narrow, so it needn't be nearer the real one than the gap without."], "structure": {"cell": {"a": 4.246, "c": 21.739}, "sites": [["Li", "3a", 0, 0, 0], ["Pb", "3a", 0, 0, 0.4766], ["Se", "3a", 0, 0, 0.7366], ["I", "3a", 0, 0, 0.2558]], "relaxed_in": "r²SCAN+rVV10", "starting_structure": "a calculated one from the Alexandria database"}, "values": {"electron_mass_mₑ": 0.34, "electron_masses_by_direction_mₑ": {"in the ab plane": 0.41, "along c": 0.26}, "electron_density_of_states_mass_mₑ": 1.0, "effective_density_of_conduction_states_at_300_K_per_cm3": 2.6e+19, "conduction_bottom_at": "zone-boundary point k = (0, 0.5, 1)", "distance_to_the_next_conduction_band_eV": 1.33, "hole_mass_mₑ": 0.77, "hole_masses_by_direction_mₑ": {"in the ab plane": 1.1, "along c": 0.47}, "hole_density_of_states_mass_mₑ": 1.7, "effective_density_of_valence_states_at_300_K_per_cm3": 5.7e+19, "valence_top_at": "near k = (0.03, 0.05, 1.5)", "distance_to_the_next_valence_band_eV": 0.99}, "ground_state": {"method": "r²SCAN+rVV10", "program": "dft", "energy_above_hull_meV_per_atom": 44, "magnetic_order": "none"}, "run_times": {"this_property": ["r²SCAN+rVV10 single point with band energies, 7 runs (4 atoms, 108 k-points): from 4 s (bands at 1 k-point) to 33 s (bands at 254 k-points) on 4 vCPUs (Intel Xeon), summing to 1.7 min.", "BoltzTraP2, band interpolation and Boltzmann transport (4 atoms, 2 bands, 758 irreducible k-points): 42 s on 4 vCPUs (AMD EPYC).", "Together these used 9.6 vCPU-minutes."]}}